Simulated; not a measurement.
{"formula": "BaV10O15", "space_group": "Cmce", "property": "a calculation that gave no result", "of": {"calculation": "a core-hole calculation", "settings": {"element": "Ba", "functional": "hse06"}}, "method": {"name": "a core-hole calculation in HSE06, for the crystal as relaxed in r²SCAN+U (U = 1 eV on V)", "program": "dft"}, "notes": ["The remaining notes are on the crystal's structure and ground state.", "In our tests on oxides, the gap in r²SCAN with a U missed measured ones by 0.5 eV on average, and was about as often too wide as too narrow.", "r²SCAN+U can choose the wrong magnetic order, or give one to a crystal that really has none."], "caution": "The crystal's structure or ground state is in some doubt; see the notes after the results.", "structure": {"cell": {"a": 11.58, "b": 10.174, "c": 9.547}, "sites": [["Ba", "4a", 0, 0, 0], ["V", "8f", 0, 0.1773, 0.3687], ["V", "16g", 0.1248, 0.0861, 0.6416], ["V", "16g", 0.2442, 0.166, 0.1186], ["O", "4b", 0.5, 0, 0], ["O", "8d", 0.2601, 0, 0], ["O", "8e", 0.25, 0.3223, 0.25], ["O", "8f", 0, 0.1573, 0.7542], ["O", "16g", 0.123, 0.2381, 0.5032], ["O", "16g", 0.1258, 0.0866, 0.2578]], "relaxed_in": "r²SCAN+U (U = 1 eV on V)", "starting_structure": "a measured one from the Crystallography Open Database"}, "ground_state": {"method": "r²SCAN+U", "program": "dft", "energy_above_hull_meV_per_atom": 0, "magnetic_order": "antiferromagnetic", "kind_of_order_is_decided_in_this_method": false}, "notes_on_the_results": {"notes": ["The supercell needed more memory than a run is given here.", "The remaining notes are on the crystal's structure and ground state.", "The magnetic order is undecided, since the lowest states are too close to rank with confidence.", "In its magnetic order, a distortion strains the crystal by up to 0.3% and shifts atoms by up to 0.01 Å, which is averaged out in the structure that is given."]}, "run_times": {"this_calculation": ["HSE06 single point (52 atoms, 16 k-points, spin-polarised): 93 min on 16 vCPUs (AMD EPYC).", "PBEsol+U DFPT permittivity and Born charges with their ground state (52 atoms, 60 k-points, 96-point k-mesh for the field's response in a reduced basis, spin-polarised): 43 min on 32 vCPUs (Intel Xeon).", "pydefect, image-charge correction: 2 s on 4 vCPUs (AMD EPYC).", "HSE06 ΔSCF core-level binding energy from a ground state and a core-hole run, out of memory (104 atoms, 8 k-points, spin-polarised): 71 s on 32 vCPUs (AMD EPYC).", "Together these used 48 vCPU-hours."]}}